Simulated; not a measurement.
{"material": "amorphous Ti₀.₈Nd₀.₂O₁.₉ on GaP", "family": "amorphous insulators on silicon, germanium and other cubic channels", "design": {"channel": "GaP", "host": "Ti", "guest": "Nd", "share": 0.2, "nitrogen": 0}, "what": "one cell of amorphous Ti₀.₈Nd₀.₂O₁.₉", "formula": "Nd8Ti32O76", "method": "Quenched from the melt with the learned potential PET-MAD, which also gave the vibrations, and relaxed with its cell in r²SCAN (our DFT code). The gap with vibrations is from one snapshot, so its difference from the gap at rest is noisy. A gap is at Γ. It passes over one filled level for every 20 anions, and up to as many empty ones that are spread over fewer than ten atoms. The number of empty levels that are passed over is 0 in r²SCAN, 0 in HSE06, and in dielectric-dependent PBE0 0 at rest and 4 in the snapshot. So those four gaps may not all end on the same level. With no empty level passed over in each, and the same filled ones, the gaps would be 3.39, 4.57, 5.00 and 4.53 eV. Our DFT code is version 0.2.0, and VASP is version 6.6.1, in our patched build r10. PET-MAD gives forces in two ways, as the gradient of its energy and by a quicker direct prediction, which needn't agree with it. This cell was quenched with the gradient, and the glasses in the method's own check against measurements with the direct forces. The optical permittivity is from r²SCAN in VASP.", "check_against_measurements": {"summary": "This method failed its check, against internal photoemission from one group on 12 channels and photoemission from seven groups on silicon. Between channels, a change in the insulator's conduction edge over the channel's valence edge was 0.68 eV off (root mean square), where 0.5 was allowed and predicting no change gives 0.70. A change of insulator was 0.69 eV off for electrons, against 0.64, and 0.87 for holes, against 0.92. Without silica, both were about twice as far off as predicting no change. Against internal photoemission, the conduction edges of insulators other than silica lay 0.5 eV too low on silicon, on average, and 0.5 eV too high on germanium. Barriers for holes were 0.7 eV too high on average, and Al₂O₃'s and HfO₂'s on silicon 0.9 to 2.3 eV too high. Nine of the alloy channels weren't compared, SiGe among them. The channel's gap, which the barrier for electrons subtracts, is unchecked, as are the density, the permittivity and the bonds.", "properties": {}}, "known_limit": "Where our DFT code holds a lanthanide's 4f shell in the core, it uses pslibrary's PAW files with an added f projector. That projector was set by agreement with VASP, so a repeat in VASP isn't wholly independent.", "caveats": ["The learned potential treated Nd as La. DFT has Nd with its 4f shell in the core, so the edges leave out any 4f levels.", "By our own rule, a cell is partly crystallised if its cations' strongest Bragg peak is over half a perfect crystal's. Glassy ones have 0.15 to 0.4 of it, and some lie between.", "The hybrid's gaps of these glasses can miss those of real films by about 2 eV either way. Silica's is 9.9 eV against a measured 8.9 (Afanas'ev and Stesmans, 2000)."], "quench_ps": 14.7, "partly_crystallised": false, "density_g_cm3": 4.285, "optical_permittivity_zz": 4.656, "gap_ev": {"r2scan": 3.386, "hse06": 4.569, "dielectric_dependent_pbe0": 5.003, "dielectric_dependent_pbe0_with_vibrations": 4.772}, "cations": {"Nd": {"anions_around": 7.5, "median_bond_angstrom": 2.467}, "Ti": {"anions_around": 5.406, "median_bond_angstrom": 1.918}}, "largest_force_left_ev_angstrom": 0.049, "structure_from_learned_potential": {"lattice_angstrom": [[11.554, 0.0, 0.0], [0.0, 11.554, 0.0], [0.0, 0.0, 11.554]], "sites_fractional": [["O", 0.0368, 0.0089, 0.3191], ["O", 0.2118, 0.5432, 0.9873], ["O", 0.8749, 0.4369, 0.4271], ["O", 0.9772, 0.7948, 0.2662], ["Ti", 0.4542, 0.3828, 0.6101], ["O", 0.5414, 0.2409, 0.6872], ["O", 0.1811, 0.7861, 0.6799], ["Ti", 0.0405, 0.2027, 0.0855], ["Ti", 0.088, 0.5184, 0.0715], ["Ti", 0.6884, 0.3104, 0.6892], ["O", 0.8287, 0.5878, 0.2244], ["Nd", 0.064, 0.3328, 0.8189], ["Ti", 0.1386, 0.7454, 0.2359], ["O", 0.2754, 0.3535, 0.8824], ["Ti", 0.4318, 0.9759, 0.2794], ["O", 0.8453, 0.9844, 0.1838], ["Ti", 0.489, 0.7786, 0.4755], ["Ti", 0.5602, 0.6692, 0.959], ["Ti", 0.2789, 0.5209, 0.8362], ["Ti", 0.9614, 0.8629, 0.4197], ["O", 0.4346, 0.67, 0.0527], ["O", 0.0922, 0.2009, 0.6628], ["O", 0.9336, 0.2086, 0.1999], ["O", 0.5583, 0.7107, 0.3564], ["Ti", 0.6867, 0.565, 0.7528], ["Ti", 0.3444, 0.2283, 0.9382], ["O", 0.1957, 0.0401, 0.5479], ["O", 0.3349, 0.3473, 0.2946], ["O", 0.7527, 0.4684, 0.0494], ["O", 0.9037, 0.0777, 0.7226], ["O", 0.2997, 0.7176, 0.2688], ["Nd", 0.7841, 0.3664, 0.2284], ["O", 0.546, 0.2909, 0.4575], ["O", 0.1343, 0.6281, 0.5085], ["O", 0.9616, 0.5851, 0.0144], ["O", 0.5854, 0.0139, 0.7322], ["Ti", 0.0594, 0.0379, 0.6607], ["Ti", 0.9571, 0.8922, 0.1319], ["O", 0.3391, 0.6711, 0.8319], ["O", 0.4222, 0.1294, 0.3502], ["O", 0.2006, 0.1711, 0.3782], ["O", 0.4893, 0.8558, 0.1948], ["O", 0.7882, 0.2614, 0.5872], ["O", 0.8337, 0.9577, 0.4037], ["O", 0.0511, 0.3631, 0.0429], ["Ti", 0.1585, 0.9987, 0.9457], ["O", 0.9597, 0.7702, 0.8048], ["O", 0.7002, 0.2579, 0.0613], ["O", 0.3589, 0.6941, 0.5165], ["O", 0.6496, 0.4719, 0.3443], ["O", 0.7584, 0.6532, 0.8835], ["O", 0.9115, 0.7337, 0.4856], ["Ti", 0.3047, 0.2072, 0.248], ["Ti", 0.2155, 0.754, 0.5306], ["O", 0.1124, 0.3633, 0.4866], ["O", 0.5705, 0.5082, 0.9193], ["Ti", 0.1832, 0.2314, 0.5286], ["O", 0.9495, 0.1975, 0.9334], ["O", 0.8599, 0.7929, 0.0473], ["O", 0.5625, 0.2942, 0.2326], ["O", 0.6027, 0.8193, 0.5719], ["Nd", 0.761, 0.995, 0.5895], ["Ti", 0.5079, 0.4129, 0.3397], ["O", 0.9521, 0.1824, 0.4493], ["Nd", 0.9898, 0.6262, 0.6644], ["O", 0.7488, 0.1824, 0.3322], ["O", 0.196, 0.1512, 0.9479], ["O", 0.4129, 0.8735, 0.707], ["O", 0.328, 0.2606, 0.5791], ["O", 0.117, 0.5843, 0.2203], ["O", 0.2768, 0.9965, 0.2485], ["O", 0.3947, 0.1296, 0.8234], ["O", 0.4151, 0.9144, 0.4286], ["O", 0.7473, 0.4121, 0.813], ["Ti", 0.579, 0.8341, 0.7499], ["Ti", 0.9337, 0.3375, 0.5248], ["Ti", 0.5889, 0.1702, 0.3687], ["Ti", 0.8439, 0.1069, 0.8644], ["O", 0.5712, 0.065, 0.2123], ["O", 0.7132, 0.1961, 0.8224], ["Nd", 0.2493, 0.5104, 0.3803], ["Ti", 0.2961, 0.8124, 0.7927], ["O", 0.169, 0.2128, 0.1673], ["Nd", 0.7529, 0.6212, 0.4224], ["O", 0.1498, 0.8407, 0.4048], ["Ti", 0.8314, 0.8018, 0.8686], ["O", 0.5171, 0.277, 0.945], ["O", 0.3794, 0.4607, 0.7149], ["O", 0.3871, 0.1916, 0.0992], ["Nd", 0.4283, 0.0721, 0.5933], ["Ti", 0.6641, 0.3837, 0.9496], ["O", 0.2766, 0.8987, 0.9259], ["Ti", 0.5594, 0.192, 0.0979], ["O", 0.5754, 0.83, 0.9124], ["O", 0.6098, 0.4481, 0.6455], ["O", 0.9573, 0.4138, 0.6626], ["O", 0.9878, 0.9348, 0.568], ["O", 0.4232, 0.4663, 0.4769], ["O", 0.5668, 0.6727, 0.7624], ["O", 0.1041, 0.9838, 0.7992], ["Ti", 0.1782, 0.0107, 0.3775], ["O", 0.6013, 0.0645, 0.4849], ["O", 0.7815, 0.6043, 0.641], ["O", 0.1216, 0.8146, 0.1058], ["Ti", 0.4437, 0.6882, 0.2092], ["Ti", 0.89, 0.1061, 0.3266], ["Nd", 0.6671, 0.9118, 0.0933], ["O", 0.7416, 0.8495, 0.7408], ["O", 0.4391, 0.5364, 0.256], ["O", 0.0416, 0.0196, 0.0567], ["Ti", 0.8134, 0.6201, 0.0762], ["O", 0.1441, 0.5194, 0.766], ["O", 0.5808, 0.0661, 0.9835], ["O", 0.8126, 0.969, 0.9267], ["O", 0.6544, 0.6911, 0.0862], ["Ti", 0.5572, 0.1283, 0.8396]]}, "structure_after_r2scan": {"lattice_angstrom": [[11.508, 0.008, -0.016], [0.008, 11.594, -0.016], [-0.016, -0.016, 11.333]], "sites_fractional": [["O", 0.0345, 0.0097, 0.3143], ["O", 0.2109, 0.5464, 0.9889], ["O", 0.874, 0.437, 0.4263], ["O", 0.9761, 0.7981, 0.2618], ["Ti", 0.454, 0.3788, 0.6101], ["O", 0.5445, 0.2382, 0.6868], ["O", 0.1771, 0.7827, 0.6774], ["Ti", 0.0362, 0.2059, 0.0842], ["Ti", 0.0849, 0.5198, 0.0714], ["Ti", 0.6905, 0.3095, 0.689], ["O", 0.8258, 0.5928, 0.235], ["Nd", 0.0712, 0.3332, 0.8189], ["Ti", 0.1382, 0.749, 0.231], ["O", 0.272, 0.3524, 0.8845], ["Ti", 0.4318, 0.9782, 0.2773], ["O", 0.8398, 0.9894, 0.1823], ["Ti", 0.4904, 0.7794, 0.4738], ["Ti", 0.5601, 0.6697, 0.9585], ["Ti", 0.2801, 0.5224, 0.837], ["Ti", 0.9589, 0.8622, 0.4195], ["O", 0.4304, 0.6698, 0.0489], ["O", 0.0938, 0.1997, 0.6654], ["O", 0.9301, 0.216, 0.2005], ["O", 0.5634, 0.7089, 0.3563], ["Ti", 0.6862, 0.5626, 0.7539], ["Ti", 0.3446, 0.2261, 0.9357], ["O", 0.2011, 0.0374, 0.5502], ["O", 0.3309, 0.3497, 0.2912], ["O", 0.7466, 0.4715, 0.0585], ["O", 0.9048, 0.0719, 0.7196], ["O", 0.2989, 0.7199, 0.2672], ["Nd", 0.7789, 0.3684, 0.2338], ["O", 0.5454, 0.2927, 0.4601], ["O", 0.1339, 0.6275, 0.5031], ["O", 0.9562, 0.5877, 0.0186], ["O", 0.585, 0.0096, 0.7297], ["Ti", 0.0634, 0.0362, 0.6622], ["Ti", 0.9523, 0.8985, 0.1297], ["O", 0.3371, 0.674, 0.8278], ["O", 0.422, 0.1303, 0.3517], ["O", 0.2007, 0.1695, 0.3783], ["O", 0.4893, 0.8571, 0.1935], ["O", 0.7934, 0.263, 0.5869], ["O", 0.8325, 0.9613, 0.406], ["O", 0.05, 0.3659, 0.0393], ["Ti", 0.1623, 0.9949, 0.9519], ["O", 0.9593, 0.7594, 0.8056], ["O", 0.7025, 0.2587, 0.0619], ["O", 0.3604, 0.6924, 0.5124], ["O", 0.6466, 0.4719, 0.3484], ["O", 0.7517, 0.6525, 0.8898], ["O", 0.9087, 0.7334, 0.4858], ["Ti", 0.3036, 0.2086, 0.2467], ["Ti", 0.2164, 0.7526, 0.527], ["O", 0.1188, 0.3668, 0.4861], ["O", 0.5663, 0.5088, 0.9193], ["Ti", 0.1848, 0.2341, 0.5291], ["O", 0.9537, 0.2003, 0.9266], ["O", 0.8525, 0.7929, 0.0511], ["O", 0.5625, 0.2949, 0.2322], ["O", 0.6085, 0.818, 0.5689], ["Nd", 0.7589, 0.9886, 0.5931], ["Ti", 0.5054, 0.4116, 0.3397], ["O", 0.9587, 0.1848, 0.4492], ["Nd", 0.9942, 0.6226, 0.6595], ["O", 0.7489, 0.1867, 0.3362], ["O", 0.199, 0.1465, 0.9442], ["O", 0.4109, 0.8722, 0.7013], ["O", 0.3311, 0.2562, 0.583], ["O", 0.1157, 0.5869, 0.2208], ["O", 0.2758, 0.997, 0.2459], ["O", 0.3958, 0.1279, 0.8177], ["O", 0.4169, 0.9158, 0.429], ["O", 0.7466, 0.4104, 0.8176], ["Ti", 0.5771, 0.833, 0.748], ["Ti", 0.9363, 0.3386, 0.5253], ["Ti", 0.5894, 0.1696, 0.3726], ["Ti", 0.8476, 0.104, 0.8637], ["O", 0.5745, 0.064, 0.2142], ["O", 0.7174, 0.1905, 0.8178], ["Nd", 0.2521, 0.5168, 0.3747], ["Ti", 0.2928, 0.8148, 0.792], ["O", 0.1684, 0.2131, 0.1637], ["Nd", 0.7496, 0.6179, 0.4296], ["O", 0.1477, 0.8405, 0.401], ["Ti", 0.8313, 0.7974, 0.8694], ["O", 0.5185, 0.2753, 0.9431], ["O", 0.3828, 0.4574, 0.7205], ["O", 0.3895, 0.188, 0.0981], ["Nd", 0.4251, 0.0699, 0.5951], ["Ti", 0.6603, 0.3859, 0.9544], ["O", 0.2841, 0.8985, 0.9306], ["Ti", 0.5625, 0.1896, 0.0976], ["O", 0.5761, 0.8301, 0.9131], ["O", 0.6111, 0.447, 0.6453], ["O", 0.9611, 0.4162, 0.6645], ["O", 0.993, 0.9337, 0.5663], ["O", 0.4182, 0.4644, 0.4787], ["O", 0.5663, 0.6722, 0.7593], ["O", 0.1115, 0.9756, 0.8007], ["Ti", 0.1764, 0.0104, 0.3764], ["O", 0.6019, 0.0653, 0.4898], ["O", 0.7854, 0.6005, 0.6429], ["O", 0.1205, 0.8223, 0.0992], ["Ti", 0.4457, 0.6892, 0.2067], ["Ti", 0.8893, 0.1091, 0.3279], ["Nd", 0.6651, 0.9118, 0.0918], ["O", 0.7422, 0.8464, 0.7401], ["O", 0.4364, 0.5393, 0.2576], ["O", 0.0374, 0.0257, 0.0562], ["Ti", 0.809, 0.6229, 0.0841], ["O", 0.1455, 0.5201, 0.7638], ["O", 0.5842, 0.0653, 0.9823], ["O", 0.8163, 0.9662, 0.9277], ["O", 0.6473, 0.6936, 0.094], ["Ti", 0.5595, 0.1279, 0.835]]}, "run_times": ["r²SCAN and HSE06 on the channel's crystal in our DFT code (8 atoms): 15 s on 16 vCPUs (AMD EPYC).", "melt and quench of the insulator on the channel with PET-MAD, 10 runs (216 atoms): 492 to 1,669 s each on 16 vCPUs (AMD EPYC, Intel Xeon).", "r²SCAN relaxation of the stack in our DFT code, 10 runs (216 atoms): 190 to 323 s each on 16 vCPUs (AMD EPYC, Intel Xeon).", "melt, quench and vibrations of the glass with PET-MAD, on its energy's gradient, 6 runs (116 atoms): 3,270 to 3,485 s each on 4 vCPUs (AMD EPYC).", "r²SCAN relaxation of the glass in our DFT code, 6 runs (116 atoms): 175 to 533 s each on 16 vCPUs (AMD EPYC).", "levels of the glass in our DFT code, once with HSE06 and twice with dielectric-dependent PBE0, 6 runs (116 atoms): 353 to 684 s each on 16 vCPUs (AMD EPYC, Intel Xeon)."]}